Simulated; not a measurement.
{"series": "A free film of polar orthorhombic (Pca2₁) Hf0.5Zr0.5O2 with (100) faces, 6 layers of cations thick, at its crystal's own lattice, bare", "what_changes": "the cell, in which a larger one allows more reconstructions", "about": "These values are gathered from the members' own records, and the series may have further members that aren't given here. A pair of members is compared in the methods that have both. The methods disagree on it if two put it in opposite orders, each by more than any stated margin, and it's otherwise too close to tell if one is within that margin. Signs are counted likewise. A percentage is null where the mean size is within the margin. Agreement between methods doesn't show that they're right.", "quantities": [{"quantity": "the mean surface energy of its two faces, in J/m²", "methods_and_checks": ["Single points, in VASP unless another code is named, on r²SCAN+rVV10 structures that the learned potential PET-MAD searched, at 0 K with static nuclei. One-shot HSE06 is HSE06's energy and levels on r²SCAN+rVV10's orbitals, without self-consistency. r²SCAN+rVV10's bare surface energies, as means over Wulff shapes, against 17 measured on oxides, nearly all by calorimetry on powders: 28% off on average (our mark is 25%), and 7 are too large in size; the changes between them are 79% off (mark 50%), and 37 of 49 go the right way. This missed our marks. The measurements disagree too: monoclinic ZrO2 has 3.45 J/m² by its heat of solution (Radha et al., 2009), and 1.93 by that of adsorbing water (Drazin and Castro, 2015). r²SCAN+rVV10's shifts of the outer atoms, against 18 from diffraction on TiO2, Al2O3, MgO and ZnO: 64% off on average (our mark is 40%), and 12 are too large in size; 16 of 18 have the right sign. This missed our marks. A search with twice the effort, from another seed, found a lower form, by over 0.02 J/m², in 0 of 40 bare films that keep their phase. The largest gain was 0.00 J/m², or 0% of their mean surface energy. The records give the forms so found, but a film with no such start may have missed as much."], "members": [{"member": "1×1", "note": "A film that we count as having left this phase is 0.04 J/m² lower in r²SCAN+rVV10.", "r²SCAN+rVV10": 1.874, "r²SCAN": 1.602, "PBEsol": 1.544, "LDA": 1.822, "one-shot HSE06": 1.452, "HSE06": 1.449}, {"member": "1×2", "note": "It isn't the lowest form, as in the face's smallest cell a film that we count as having left this phase lies 0.04 J/m² lower in r²SCAN+rVV10.", "r²SCAN+rVV10": 1.874, "r²SCAN": 1.602, "PBEsol": 1.544, "LDA": 1.822, "one-shot HSE06": 1.452, "HSE06": 1.448}, {"member": "2×1", "note": "It isn't the lowest form, as in the face's smallest cell a film that we count as having left this phase lies 0.04 J/m² lower in r²SCAN+rVV10.", "r²SCAN+rVV10": 1.866, "r²SCAN": 1.592, "PBEsol": 1.508, "LDA": 1.774, "one-shot HSE06": 1.422, "HSE06": 1.419}], "agreement": {"margin": 0.02, "all methods": {"on_each_member's_sign": {"agree": 3, "disagree": 0}, "on_each_pair's_order": {"agree": 0, "disagree": 0, "too_close_to_tell": 3}}, "r²SCAN against r²SCAN+rVV10": {"on_each_member's_sign": {"agree": 3, "disagree": 0}, "on_each_pair's_order": {"agree": 0, "disagree": 0, "too_close_to_tell": 3}, "mean_difference": -0.273, "mean_absolute_difference_as_percent_of_the_mean_size": 14.6, "mean_absolute_difference_in_changes_between_members_as_percent_of_their_mean_size": null}, "PBEsol against r²SCAN+rVV10": {"on_each_member's_sign": {"agree": 3, "disagree": 0}, "on_each_pair's_order": {"agree": 0, "disagree": 0, "too_close_to_tell": 3}, "mean_difference": -0.339, "mean_absolute_difference_as_percent_of_the_mean_size": 18.1, "mean_absolute_difference_in_changes_between_members_as_percent_of_their_mean_size": null}, "LDA against r²SCAN+rVV10": {"on_each_member's_sign": {"agree": 3, "disagree": 0}, "on_each_pair's_order": {"agree": 0, "disagree": 0, "too_close_to_tell": 3}, "mean_difference": -0.0653, "mean_absolute_difference_as_percent_of_the_mean_size": 3.5, "mean_absolute_difference_in_changes_between_members_as_percent_of_their_mean_size": null}, "one-shot HSE06 against r²SCAN+rVV10": {"on_each_member's_sign": {"agree": 3, "disagree": 0}, "on_each_pair's_order": {"agree": 0, "disagree": 0, "too_close_to_tell": 3}, "mean_difference": -0.429, "mean_absolute_difference_as_percent_of_the_mean_size": 22.9, "mean_absolute_difference_in_changes_between_members_as_percent_of_their_mean_size": null}, "HSE06 against r²SCAN+rVV10": {"on_each_member's_sign": {"agree": 3, "disagree": 0}, "on_each_pair's_order": {"agree": 0, "disagree": 0, "too_close_to_tell": 3}, "mean_difference": -0.433, "mean_absolute_difference_as_percent_of_the_mean_size": 23.1, "mean_absolute_difference_in_changes_between_members_as_percent_of_their_mean_size": null}}}, {"quantity": "the film's energy over the compound's usual crystal, in meV per cation", "methods_and_checks": ["Single points, in VASP unless another code is named, on r²SCAN+rVV10 structures that the learned potential PET-MAD searched, at 0 K with static nuclei. One-shot HSE06 is HSE06's energy and levels on r²SCAN+rVV10's orbitals, without self-consistency. r²SCAN+rVV10's bare surface energies, as means over Wulff shapes, against 17 measured on oxides, nearly all by calorimetry on powders: 28% off on average (our mark is 25%), and 7 are too large in size; the changes between them are 79% off (mark 50%), and 37 of 49 go the right way. This missed our marks. The measurements disagree too: monoclinic ZrO2 has 3.45 J/m² by its heat of solution (Radha et al., 2009), and 1.93 by that of adsorbing water (Drazin and Castro, 2015). r²SCAN+rVV10's shifts of the outer atoms, against 18 from diffraction on TiO2, Al2O3, MgO and ZnO: 64% off on average (our mark is 40%), and 12 are too large in size; 16 of 18 have the right sign. This missed our marks. A search with twice the effort, from another seed, found a lower form, by over 0.02 J/m², in 0 of 40 bare films that keep their phase. The largest gain was 0.00 J/m², or 0% of their mean surface energy. The records give the forms so found, but a film with no such start may have missed as much."], "members": [{"member": "1×1", "note": "A film that we count as having left this phase is 0.04 J/m² lower in r²SCAN+rVV10.", "r²SCAN+rVV10": 535.8, "r²SCAN": 479.6, "PBEsol": 464.7, "LDA": 526.6, "one-shot HSE06": 451.2, "HSE06": 450.8}, {"member": "1×2", "note": "It isn't the lowest form, as in the face's smallest cell a film that we count as having left this phase lies 0.04 J/m² lower in r²SCAN+rVV10.", "r²SCAN+rVV10": 535.8, "r²SCAN": 479.6, "PBEsol": 464.8, "LDA": 526.6, "one-shot HSE06": 451.2, "HSE06": 450.7}, {"member": "2×1", "note": "It isn't the lowest form, as in the face's smallest cell a film that we count as having left this phase lies 0.04 J/m² lower in r²SCAN+rVV10.", "r²SCAN+rVV10": 533.7, "r²SCAN": 476.9, "PBEsol": 455.3, "LDA": 514.0, "one-shot HSE06": 443.4, "HSE06": 443.0}], "agreement": {"margin": 3.0, "all methods": {"on_each_member's_sign": {"agree": 3, "disagree": 0}, "on_each_pair's_order": {"agree": 0, "disagree": 0, "too_close_to_tell": 3}}, "r²SCAN against r²SCAN+rVV10": {"on_each_member's_sign": {"agree": 3, "disagree": 0}, "on_each_pair's_order": {"agree": 0, "disagree": 0, "too_close_to_tell": 3}, "mean_difference": -56.4, "mean_absolute_difference_as_percent_of_the_mean_size": 10.5, "mean_absolute_difference_in_changes_between_members_as_percent_of_their_mean_size": null}, "PBEsol against r²SCAN+rVV10": {"on_each_member's_sign": {"agree": 3, "disagree": 0}, "on_each_pair's_order": {"agree": 0, "disagree": 0, "too_close_to_tell": 3}, "mean_difference": -73.5, "mean_absolute_difference_as_percent_of_the_mean_size": 13.7, "mean_absolute_difference_in_changes_between_members_as_percent_of_their_mean_size": null}, "LDA against r²SCAN+rVV10": {"on_each_member's_sign": {"agree": 3, "disagree": 0}, "on_each_pair's_order": {"agree": 0, "disagree": 0, "too_close_to_tell": 3}, "mean_difference": -12.7, "mean_absolute_difference_as_percent_of_the_mean_size": 2.4, "mean_absolute_difference_in_changes_between_members_as_percent_of_their_mean_size": null}, "one-shot HSE06 against r²SCAN+rVV10": {"on_each_member's_sign": {"agree": 3, "disagree": 0}, "on_each_pair's_order": {"agree": 0, "disagree": 0, "too_close_to_tell": 3}, "mean_difference": -86.5, "mean_absolute_difference_as_percent_of_the_mean_size": 16.2, "mean_absolute_difference_in_changes_between_members_as_percent_of_their_mean_size": null}, "HSE06 against r²SCAN+rVV10": {"on_each_member's_sign": {"agree": 3, "disagree": 0}, "on_each_pair's_order": {"agree": 0, "disagree": 0, "too_close_to_tell": 3}, "mean_difference": -86.9, "mean_absolute_difference_as_percent_of_the_mean_size": 16.2, "mean_absolute_difference_in_changes_between_members_as_percent_of_their_mean_size": null}}}, {"quantity": "the film's gap, in eV", "methods_and_checks": ["Single points, in VASP unless another code is named, on r²SCAN+rVV10 structures that the learned potential PET-MAD searched, at 0 K with static nuclei. One-shot HSE06 is HSE06's energy and levels on r²SCAN+rVV10's orbitals, without self-consistency. The crystals' ionisation energies in HSE06, one-shot or self-consistent, against 9 from photoemission on oxides and GaN: 7% off on average (our mark is 10%), and 3 are too large in size; the changes between them are 71% off (mark 50%), and 24 of 27 go the right way. This missed our marks. A search with twice the effort, from another seed, found a lower form, by over 0.02 J/m², in 0 of 40 bare films that keep their phase. The largest gain was 0.00 J/m², or 0% of their mean surface energy. The records give the forms so found, but a film with no such start may have missed as much. One-shot gaps are wider than self-consistent ones by 10% in TiO2, 32% in CeO2, and within 5% of them in our other compounds that had both."], "members": [{"member": "1×1", "note": "A film that we count as having left this phase is 0.04 J/m² lower in r²SCAN+rVV10.", "r²SCAN+rVV10": 3.88, "one-shot HSE06": 5.12, "HSE06": 5.01}, {"member": "1×2", "note": "It isn't the lowest form, as in the face's smallest cell a film that we count as having left this phase lies 0.04 J/m² lower in r²SCAN+rVV10.", "r²SCAN+rVV10": 3.89, "one-shot HSE06": 5.12, "HSE06": 5.01}, {"member": "2×1", "note": "It isn't the lowest form, as in the face's smallest cell a film that we count as having left this phase lies 0.04 J/m² lower in r²SCAN+rVV10.", "r²SCAN+rVV10": 4.0, "one-shot HSE06": 5.22, "HSE06": 5.1}], "agreement": {"margin": 0.05, "all methods": {"on_each_member's_sign": {"agree": 3, "disagree": 0}, "on_each_pair's_order": {"agree": 2, "disagree": 0, "too_close_to_tell": 1}}, "one-shot HSE06 against r²SCAN+rVV10": {"on_each_member's_sign": {"agree": 3, "disagree": 0}, "on_each_pair's_order": {"agree": 2, "disagree": 0, "too_close_to_tell": 1}, "mean_difference": 1.23, "mean_absolute_difference_as_percent_of_the_mean_size": 31.4, "mean_absolute_difference_in_changes_between_members_as_percent_of_their_mean_size": 16.7}, "HSE06 against r²SCAN+rVV10": {"on_each_member's_sign": {"agree": 3, "disagree": 0}, "on_each_pair's_order": {"agree": 2, "disagree": 0, "too_close_to_tell": 1}, "mean_difference": 1.12, "mean_absolute_difference_as_percent_of_the_mean_size": 28.5, "mean_absolute_difference_in_changes_between_members_as_percent_of_their_mean_size": 25.0}}}, {"quantity": "the crystal's ionisation energy through the film's faces, as their mean, in eV", "methods_and_checks": ["Single points, in VASP unless another code is named, on r²SCAN+rVV10 structures that the learned potential PET-MAD searched, at 0 K with static nuclei. One-shot HSE06 is HSE06's energy and levels on r²SCAN+rVV10's orbitals, without self-consistency. The crystals' ionisation energies in HSE06, one-shot or self-consistent, against 9 from photoemission on oxides and GaN: 7% off on average (our mark is 10%), and 3 are too large in size; the changes between them are 71% off (mark 50%), and 24 of 27 go the right way. This missed our marks. A search with twice the effort, from another seed, found a lower form, by over 0.02 J/m², in 0 of 40 bare films that keep their phase. The largest gain was 0.00 J/m², or 0% of their mean surface energy. The records give the forms so found, but a film with no such start may have missed as much. One-shot gaps are wider than self-consistent ones by 10% in TiO2, 32% in CeO2, and within 5% of them in our other compounds that had both."], "members": [{"member": "1×1", "note": "A film that we count as having left this phase is 0.04 J/m² lower in r²SCAN+rVV10.", "r²SCAN+rVV10": 7.88, "one-shot HSE06": 8.64, "HSE06": 8.63}, {"member": "1×2", "note": "It isn't the lowest form, as in the face's smallest cell a film that we count as having left this phase lies 0.04 J/m² lower in r²SCAN+rVV10.", "r²SCAN+rVV10": 7.88, "one-shot HSE06": 8.63, "HSE06": 8.62}, {"member": "2×1", "note": "It isn't the lowest form, as in the face's smallest cell a film that we count as having left this phase lies 0.04 J/m² lower in r²SCAN+rVV10.", "r²SCAN+rVV10": 8.14, "one-shot HSE06": 8.9, "HSE06": 8.91}], "agreement": {"margin": 0.05, "all methods": {"on_each_member's_sign": {"agree": 3, "disagree": 0}, "on_each_pair's_order": {"agree": 2, "disagree": 0, "too_close_to_tell": 1}}, "one-shot HSE06 against r²SCAN+rVV10": {"on_each_member's_sign": {"agree": 3, "disagree": 0}, "on_each_pair's_order": {"agree": 2, "disagree": 0, "too_close_to_tell": 1}, "mean_difference": 0.757, "mean_absolute_difference_as_percent_of_the_mean_size": 9.5, "mean_absolute_difference_in_changes_between_members_as_percent_of_their_mean_size": 3.8}, "HSE06 against r²SCAN+rVV10": {"on_each_member's_sign": {"agree": 3, "disagree": 0}, "on_each_pair's_order": {"agree": 2, "disagree": 0, "too_close_to_tell": 1}, "mean_difference": 0.753, "mean_absolute_difference_as_percent_of_the_mean_size": 9.5, "mean_absolute_difference_in_changes_between_members_as_percent_of_their_mean_size": 11.5}}}, {"quantity": "the mean surface stress, in N/m", "methods_and_checks": ["Single points, in VASP unless another code is named, on r²SCAN+rVV10 structures that the learned potential PET-MAD searched, at 0 K with static nuclei. One-shot HSE06 is HSE06's energy and levels on r²SCAN+rVV10's orbitals, without self-consistency. It hasn't been checked against measurements. A search with twice the effort, from another seed, found a lower form, by over 0.02 J/m², in 0 of 40 bare films that keep their phase. The largest gain was 0.00 J/m², or 0% of their mean surface energy. The records give the forms so found, but a film with no such start may have missed as much."], "members": [{"member": "1×1", "note": "A film that we count as having left this phase is 0.04 J/m² lower in r²SCAN+rVV10.", "r²SCAN+rVV10": 0.98}, {"member": "1×2", "note": "It isn't the lowest form, as in the face's smallest cell a film that we count as having left this phase lies 0.04 J/m² lower in r²SCAN+rVV10.", "r²SCAN+rVV10": 0.98}, {"member": "2×1", "note": "It isn't the lowest form, as in the face's smallest cell a film that we count as having left this phase lies 0.04 J/m² lower in r²SCAN+rVV10.", "r²SCAN+rVV10": -1.04}]}, {"quantity": "the vacuum's level beside the polarisation's negative face, over that beside its positive one, in eV", "methods_and_checks": ["Single points, in VASP unless another code is named, on r²SCAN+rVV10 structures that the learned potential PET-MAD searched, at 0 K with static nuclei. One-shot HSE06 is HSE06's energy and levels on r²SCAN+rVV10's orbitals, without self-consistency. It hasn't been checked against measurements. A search with twice the effort, from another seed, found a lower form, by over 0.02 J/m², in 0 of 40 bare films that keep their phase. The largest gain was 0.00 J/m², or 0% of their mean surface energy. The records give the forms so found, but a film with no such start may have missed as much."], "members": [{"member": "1×1", "note": "A film that we count as having left this phase is 0.04 J/m² lower in r²SCAN+rVV10.", "r²SCAN+rVV10": 0.2, "r²SCAN": 0.2, "PBEsol": 0.18, "LDA": 0.18}, {"member": "1×2", "note": "It isn't the lowest form, as in the face's smallest cell a film that we count as having left this phase lies 0.04 J/m² lower in r²SCAN+rVV10.", "r²SCAN+rVV10": 0.19, "r²SCAN": 0.19, "PBEsol": 0.18, "LDA": 0.17}, {"member": "2×1", "note": "It isn't the lowest form, as in the face's smallest cell a film that we count as having left this phase lies 0.04 J/m² lower in r²SCAN+rVV10.", "r²SCAN+rVV10": 0.72, "r²SCAN": 0.72, "PBEsol": 0.65, "LDA": 0.65}], "agreement": {"margin": 0.05, "all methods": {"on_each_member's_sign": {"agree": 3, "disagree": 0}, "on_each_pair's_order": {"agree": 2, "disagree": 0, "too_close_to_tell": 1}}, "r²SCAN against r²SCAN+rVV10": {"on_each_member's_sign": {"agree": 3, "disagree": 0}, "on_each_pair's_order": {"agree": 2, "disagree": 0, "too_close_to_tell": 1}, "mean_difference": 0.0, "mean_absolute_difference_as_percent_of_the_mean_size": 0.0, "mean_absolute_difference_in_changes_between_members_as_percent_of_their_mean_size": 0.0}, "PBEsol against r²SCAN+rVV10": {"on_each_member's_sign": {"agree": 3, "disagree": 0}, "on_each_pair's_order": {"agree": 2, "disagree": 0, "too_close_to_tell": 1}, "mean_difference": -0.0333, "mean_absolute_difference_as_percent_of_the_mean_size": 9.0, "mean_absolute_difference_in_changes_between_members_as_percent_of_their_mean_size": 11.3}, "LDA against r²SCAN+rVV10": {"on_each_member's_sign": {"agree": 3, "disagree": 0}, "on_each_pair's_order": {"agree": 2, "disagree": 0, "too_close_to_tell": 1}, "mean_difference": -0.0367, "mean_absolute_difference_as_percent_of_the_mean_size": 9.9, "mean_absolute_difference_in_changes_between_members_as_percent_of_their_mean_size": 9.4}}}, {"quantity": "the polar shift in the film's middle, as a percentage of the crystal's", "methods_and_checks": ["Single points, in VASP unless another code is named, on r²SCAN+rVV10 structures that the learned potential PET-MAD searched, at 0 K with static nuclei. One-shot HSE06 is HSE06's energy and levels on r²SCAN+rVV10's orbitals, without self-consistency. It hasn't been checked against measurements. A search with twice the effort, from another seed, found a lower form, by over 0.02 J/m², in 0 of 40 bare films that keep their phase. The largest gain was 0.00 J/m², or 0% of their mean surface energy. The records give the forms so found, but a film with no such start may have missed as much."], "members": [{"member": "1×1", "note": "A film that we count as having left this phase is 0.04 J/m² lower in r²SCAN+rVV10.", "r²SCAN+rVV10": 84.0}, {"member": "1×2", "note": "It isn't the lowest form, as in the face's smallest cell a film that we count as having left this phase lies 0.04 J/m² lower in r²SCAN+rVV10.", "r²SCAN+rVV10": 84.0}, {"member": "2×1", "note": "It isn't the lowest form, as in the face's smallest cell a film that we count as having left this phase lies 0.04 J/m² lower in r²SCAN+rVV10.", "r²SCAN+rVV10": 85.0}]}]}